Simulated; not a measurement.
{"formula": "CaSn0.5Rh0.5O3", "space_group": "Pnma", "property": "random alloy", "of": {"alloy": "CaSn1-xRhxO3", "x": 0.5}, "method": {"name": "r²SCAN on a special quasirandom cell of 80 atoms, at 0 K and without the entropy of mixing", "program": "The DFT code, and icet 4.0 for the arrangement", "known_error": "We have no test on such alloys, and in our tests on eight alloys of two metals, the mixing energy missed the measured or fitted one by 17 meV per atom on average, and by 48 in Cu–Au."}, "notes": ["In our tests on metals, r²SCAN made strong magnets' moments 14% too large on average, and gave moments to many that have no magnetic order, which can also shift a mixing energy.", "Without a U, r²SCAN's gap in a compound with moments on an open d shell can be several times too narrow, or missing.", "Spin–orbit coupling is left out, though it is strong on Rh, and can change or remove the moments, and with them the order and any gap.", "The distances are means over each shared site's 6 nearest atoms.", "The formation energy is relative to fcc Ca, fcc Rh, grey Sn and O₂ molecules."], "values": {"mixing_energy_meV_per_atom": 25.7, "interaction_parameter_eV_per_shared_site": 0.514, "formation_energy_eV_per_atom": -2.171, "net_spin_moment_μB_per_atom": 0.1, "mean_sizes_of_spin_moments_in_atomic_spheres_μB": {"Rh": 0.51, "O": 0.06}, "density_g_per_cm3": 5.58, "volume_Å3_per_atom": 11.83, "volume_above_vegards_law_percent": 0.3, "mean_nearest_neighbour_distances_Å": {"Sn–O": 2.05, "Rh–O": 2.01}}, "structure": {"cell": {"a": 5.623, "b": 7.755, "c": 5.427}, "sites": [["Ca", "4c", 0.0577, 0.25, 0.485], [{"Sn": 0.5, "Rh": 0.5}, "4a", 0, 0, 0], ["O", "4c", 0.4643, 0.25, 0.6024], ["O", "8d", 0.1997, 0.5526, 0.6971]], "relaxed_in": "r²SCAN", "starting_structure": "one between the relaxed CaSnO3 and CaRhO3, both begun in the structure of CaSnO3, which is a measured one from the Crystallography Open Database"}, "ground_state": {"method": "r²SCAN", "program": "dft", "energy_above_hull_meV_per_atom": 38}, "notes_on_the_results": {"notes": ["The cell has no gap in r²SCAN, so HSE06 wasn't run.", "Among measured and predicted phases the hull is of CaRhO3 (Cmcm) and CaSnO3 (Pnma), and lies 12 meV per atom below the end members in this structure, from which the mixing energy is taken.", "The mixing energy takes the end members on the cell's own k-points, and would be 25.7 meV per atom with them on their usual meshes. In our tests on small cells of metals, the k-points left errors of up to 4 meV per atom in the mixing energy.", "The cell's spins were started in the ferromagnetic order that was found for CaRhO3. No other start was tried, so a lower state may exist, and a real alloy's spins may be disordered. The mixing energy is taken from each end member's own lowest state, which for CaSnO3 has no moments.", "The structure is the supercell's average, in CaSnO3's symmetry, and the atoms lie up to 0.10 Å from its sites. A learned potential took the relaxation's first steps, and DFT finished it."]}, "run_times": {"this_property": ["r²SCAN single point, 3 runs (20 atoms): from 10 s (36 k-points, spin-polarised) to 52 s (150 k-points) on 4 vCPUs, summing to 72 s.", "r²SCAN relaxation (20 atoms, 36 k-points, 5 steps): 17 s on 4 vCPUs (Intel Xeon).", "r²SCAN single point with band energies (20 atoms, 36 k-points, bands at 71 k-points): 7 s on 16 vCPUs (AMD EPYC).", "r²SCAN single point with band energies (20 atoms, 36 k-points, bands at 8 k-points): 17 s on 4 vCPUs (Intel Xeon).", "r²SCAN+SOC single point with band energies (20 atoms, 24 k-points, bands at 13 k-points): 12 s on 16 vCPUs (AMD EPYC).", "The learned potential PET-MAD, first guess at the structure, which DFT may not use (20 atoms): 11 s on 4 vCPUs (Intel Xeon).", "r²SCAN single point, 7 runs (20 atoms): from 14 s (90 k-points, light settings) to 25 s (54 k-points, spin-polarised) on 4 vCPUs, summing to 2.3 min.", "r²SCAN single point, 25 runs: from 9 s (20 atoms, 90 k-points, spin-polarised, light settings) to 8.6 min (80 atoms, 5×5×5 k-mesh, spin-polarised) on 16 vCPUs (AMD EPYC), summing to 22 min.", "r²SCAN relaxation, 6 runs (spin-polarised): from 22 s (20 atoms, 180 k-points, 6 steps) to 11 min (80 atoms, 60 k-points, 6 steps) on 16 vCPUs (AMD EPYC), summing to 17 min.", "r²SCAN single point with band energies, 2 runs (20 atoms, 512 k-points, spin-polarised): 33 s (bands at 22 k-points) and 43 s (bands at 205 k-points) on 16 vCPUs (AMD EPYC).", "The learned potential PET-OMat, relaxations of the shaken end members, with the choice of their supercell (80 atoms): 31 s on 4 vCPUs (Intel Xeon).", "icet and the learned potential PET-OMat, search for a special quasirandom structure, and its relaxation to start DFT from (80 atoms): 33 s on 4 vCPUs (Intel Xeon).", "Together these used 11 vCPU-hours.", "Of these, the runs added for a random alloy's supercell (methods run: r²SCAN, a learned potential) used 11 vCPU-hours.", "A calculation may also rest on runs that weren't added for it.", "Its runs, timed or not, include those on its pure end members."]}}